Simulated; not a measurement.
{"formula": "Cs2KMnAs2", "space_group": "Ibam", "property": "relaxed structure and formation energy", "method": {"name": "r²SCAN+rVV10", "program": "dft"}, "notes": ["A learned potential took the relaxation's first steps, and DFT finished it. No distortion of lower symmetry was looked for, except any that an order of spins or orbitals brings, so the crystal may be unstable against one.", "The hull is built from a list of measured and predicted phases of these elements, in the same method. Most of those were relaxed by a learned potential and then loosely by DFT, which in a few left the potential's cell as it was.", "In our tests the cohesive energies of 22 transition metals missed by 0.4 eV per atom on average, and a compound carries its elements' errors in proportion.", "The states at the Fermi level are averaged over about 0.1 eV.", "Our list of phases has no other structure of this formula, so none was compared.", "r²SCAN+rVV10 can give a metal moments that are too large, or that the real one lacks, and can choose the wrong order."], "caution": "Some of these results are doubtful; see the notes after them.", "values": {"formation_energy_eV_per_atom": -0.558, "energy_above_hull_meV_per_atom": 52, "cohesive_energy_eV_per_atom": 2.57, "band_gap_eV": 0.0, "states_at_fermi_level_per_eV_per_atom": 0.24, "unenhanced_sommerfeld_coefficient_mJ_per_K2_per_mol_of_atoms": 0.57, "density_g_per_cm3": 4.14, "volume_Å3_per_atom": 34.11, "magnetic_order": "ferromagnetic", "kind_of_order_is_decided_in_this_method": false, "net_moment_μB_per_formula_unit": 4.0, "dimensions_of_bonding": 3, "is_polar": false, "nearest_neighbours_Å": {"Mn–As": 2.55, "K–As": 3.27, "Cs–As": 3.6}, "neighbours": {"Cs": "4 As (1 at 3.60 and 3 at 3.76 Å) and 2 Mn at 3.76 Å [CsAs₄, all to one side, with angles of 73, 114, 123 and 131°; 1 more As at 4.07 Å]", "K": "4 As at 3.27 Å [KAs₄, with angles of 82, 117 and 134°]", "Mn": "4 As at 2.55 Å [MnAs₄ tetrahedron, angles 96 to 120°]", "As": "2 Mn at 2.55 Å (84° apart), 2 K at 3.27 Å and 4 Cs (1 at 3.60 and 3 at 3.76 Å)"}, "shortest_distances_of_other_pairs_Å": {"K–K": 3.42, "Mn–Mn": 3.42, "Cs–K": 3.8, "K–Mn": 3.86}, "lowest_mixture_of_other_formulas": [{"formula": "Cs2KAs", "space_group": "P6_3/mmc", "share_of_atoms": 0.286, "formation_energy_eV_per_atom": -0.478, "structure_is_from": "OQMD"}, {"formula": "KMnAs", "space_group": "P4/nmm", "share_of_atoms": 0.286, "formation_energy_eV_per_atom": -0.685, "structure_is_from": "the Materials Project"}, {"formula": "Cs5As4", "space_group": "C2/m", "share_of_atoms": 0.214, "formation_energy_eV_per_atom": -0.624, "structure_is_by_analogy": true}, {"formula": "CsMnAs", "space_group": "P4/nmm", "share_of_atoms": 0.214, "formation_energy_eV_per_atom": -0.674, "structure_is_from": "the Materials Project"}], "energy_above_that_mixture_meV_per_atom": 52}, "structure": {"cell": {"a": 7.728, "b": 15.503, "c": 6.833}, "sites": [["Cs", "8j", 0.2449, 0.3221, 0], ["K", "4a", 0, 0, 0.25], ["Mn", "4b", 0.5, 0, 0.25], ["As", "8j", 0.1798, 0.5824, 0]], "relaxed_in": "r²SCAN+rVV10", "before_relaxation": {"source": "a calculated one from the Alexandria database", "space_group": "Ibam", "cell": {"a": 8.015, "b": 15.906, "c": 6.877}, "sites": [["Cs", "8j", 0.2229, 0.3227, 0], ["K", "4a", 0, 0, 0.25], ["Mn", "4b", 0.5, 0, 0.25], ["As", "8j", 0.176, 0.577, 0]]}}, "notes_on_the_results": {"notes": ["Through its 4 As, Mn shares edges with 2 Mn. That count leaves out Cs and K.", "The formation energy is relative to bcc Cs, bcc K, antiferromagnetic δ-Mn (lower in r²SCAN+rVV10 than its usual form) and grey As.", "The magnetic order is undecided, since the lowest states are too close to rank with confidence.", "It has no gap, as the valence and conduction bands overlap, by at least 0.50 eV."], "on_the_method": {"known_error": "On compounds with a large volume per atom in our tests, it missed measured formation enthalpies by 0.06 eV per atom and volumes by 1.7% on average. Its competing phases and elements may have used any of our builds. Put on one zero, their energies agreed within 0.13 meV per atom in nine of ten, but about one magnetic run in fifty ended in another state."}}, "run_times": {"relaxation_and_ground_state": ["The learned potential PET-OMat, first guess at the structure, which DFT may not use (12 atoms): 9 s on 4 vCPUs (Intel Xeon).", "r²SCAN+rVV10 single point (12 atoms, 24 k-points, spin-polarised): 14 s on 4 vCPUs (AMD EPYC).", "r²SCAN+rVV10 single point, 13 runs (spin-polarised): from 10 s (12 atoms, 120 k-points, light settings) to 2.0 min (48 atoms, 60 k-points) on 16 vCPUs, summing to 7.2 min.", "r²SCAN+rVV10 relaxation (12 atoms, 96 k-points, spin-polarised, 7 steps): 28 s on 16 vCPUs (Intel Xeon).", "r²SCAN+rVV10 single point with band energies, 3 runs (12 atoms, 240 k-points, spin-polarised): from 18 s (bands at 8 k-points) to 30 s (bands at 19 k-points) on 16 vCPUs (Intel Xeon), summing to 78 s.", "Together these used 2.4 vCPU-hours."]}}